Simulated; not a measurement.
{"formula": "Li3Ni2SbO6", "space_group": "C2/m", "property": "Bader charges", "method": {"name": "r²SCAN+U (U = 2.4 eV on Ni), with Bader's analysis of the density", "program": "our DFT code", "known_error": "In our tests on over 100 crystals, our DFT code's and VASP's mean charges of an element differed by 0.01 e in the median, and by about 0.3 e at most, in perchlorates, where our DFT code's match a calculation with all the electrons."}, "notes": ["A Bader charge is not an oxidation state: in a salt it's usually smaller, and in an alloy it also counts how the atoms share the space.", "Our own script averages the atoms' charges, and gives any maximum of the density on a bond between two like atoms of a non-metal or metalloid to those atoms.", "The values leave out spin–orbit coupling.", "The remaining notes are on the crystal's structure and ground state.", "In our tests on oxides of divalent Mn or Ni, the gap in r²SCAN with a U was mostly too narrow, by up to 1.8 eV.", "r²SCAN+U can choose the wrong magnetic order, or give one to a crystal that really has none."], "caution": "The crystal's structure or ground state is in some doubt; see the notes after the results.", "structure": {"cell": {"a": 5.181, "b": 8.964, "c": 5.135, "beta": 109.74}, "sites": [["Li", "2a", 0, 0, 0], ["Li", "4g", 0, 0.3248, 0], ["Ni", "4h", 0, 0.1664, 0.5], ["Sb", "2d", 0, 0.5, 0.5], ["O", "4i", 0.2578, 0, 0.7287], ["O", "8j", 0.237, 0.3404, 0.7333]], "relaxed_in": "r²SCAN+U (U = 2.4 eV on Ni)", "starting_structure": "a measured one from the Crystallography Open Database"}, "values": {"mean_charges_e": {"Li": 0.91, "Ni": 1.28, "Sb": 2.99, "O": -1.38}, "mean_basin_volumes_Å3": {"Li": 3.0, "Ni": 8.7, "Sb": 8.7, "O": 12.9}}, "ground_state": {"method": "r²SCAN+U", "program": "our DFT code", "energy_above_hull_meV_per_atom": 0, "magnetic_order": "antiferromagnetic"}, "notes_on_the_results": {"notes": ["The remaining notes are on the crystal's structure and ground state.", "Learned potentials relaxed some other structures of this formula and put them higher, and DFT didn't calculate them, so one may still be lower."]}, "run_times": {"this_property": ["Our DFT code, r²SCAN+U single point with Bader charges (24 atoms, 180 k-points, spin-polarised): 42 s on 16 vCPUs (AMD EPYC)."]}}